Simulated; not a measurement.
{"formula": "PbSnTe2", "space_group": "R-3m", "property": "relaxed structure and formation energy", "method": {"name": "r²SCAN+rVV10", "program": "dft", "known_error": "On compounds with a large volume per atom in our tests, it missed measured formation enthalpies by 0.06 eV per atom and volumes by 1.7% on average. Its competing phases and elements may have used one too. Put on one zero, their energies agreed within 0.13 meV per atom in nine of ten, but about one magnetic run in fifty ended in another state."}, "notes": ["A learned potential took the relaxation's first steps, and DFT finished it. No distortion of lower symmetry was looked for, except any that an order of spins or orbitals brings, so the crystal may be unstable against one.", "The hull is built from a list of measured and predicted phases of these elements, in the same method. Most of those were relaxed by a learned potential and then loosely by DFT, which in a few left the potential's cell as it was.", "Without spin–orbit coupling, which lowers free atoms of Tl, Pb, Bi and Po, the cohesive energy is too high.", "The formation energy is relative to fcc Pb, grey Sn and trigonal Te.", "The relaxed crystal is itself among the listed phases, one from the Materials Project.", "Without spin–orbit coupling, the gap in r²SCAN+rVV10 of a compound of Pb, Bi or Po can be far wider than the real one, as it is in PbTe and Bi₂Te₃.", "With spin–orbit coupling a gap in r²SCAN+rVV10 is usually too narrow, so it needn't be nearer the real one than the gap without."], "caution": "Some of these results are doubtful; see the notes after them.", "values": {"formation_energy_eV_per_atom": -0.381, "energy_above_hull_meV_per_atom": 5, "cohesive_energy_eV_per_atom": 3.28, "band_gap_eV": 0.52, "gap_is_direct": true, "least_direct_gap_eV": 0.52, "density_g_per_cm3": 7.32, "volume_Å3_per_atom": 32.97, "magnetic_order": "none", "formation_energy_with_spin_orbit_eV_per_atom": -0.332, "band_gap_with_spin_orbit_eV": 0.0, "states_at_fermi_level_with_spin_orbit_per_eV_per_atom": 0.002, "dimensions_of_bonding": 3, "is_polar": false, "nearest_neighbours_Å": {"Sn–Te": 3.17, "Pb–Te": 3.24}, "neighbours": {"Pb": "6 Te at 3.24 Å [PbTe₆ octahedron]", "Sn": "6 Te at 3.17 Å [SnTe₆ octahedron]", "Te": "3 Sn at 3.17 Å and 3 Pb at 3.24 Å"}, "lowest_mixture_of_other_formulas": [{"formula": "PbTe", "space_group": "Fm-3m", "share_of_atoms": 0.5, "formation_energy_eV_per_atom": -0.489, "structure_is_from": "the Materials Project"}, {"formula": "SnTe", "space_group": "Fm-3m", "share_of_atoms": 0.5, "formation_energy_eV_per_atom": -0.283, "structure_is_from": "the Materials Project"}], "energy_above_that_mixture_meV_per_atom": 5}, "structure": {"cell": {"a": 4.534, "c": 22.218}, "sites": [["Pb", "3a", 0, 0, 0], ["Sn", "3b", 0, 0, 0.5], ["Te", "6c", 0, 0, 0.2473]], "relaxed_in": "r²SCAN+rVV10", "before_relaxation": {"source": "a calculated one from the Materials Project", "space_group": "R-3m", "cell": {"a": 4.564, "c": 22.376}, "sites": [["Pb", "3a", 0, 0, 0], ["Sn", "3b", 0, 0, 0.5], ["Te", "6c", 0, 0, 0.2475]]}}, "notes_on_the_results": {"notes": ["The values with spin–orbit coupling rest on a further run, with no atom moved. All the others leave it out. In our tests on four compounds of Pb, formation energies lay 0.12 eV per atom below measured enthalpies on average without the coupling, and 0.03 below with it. The states at the Fermi level that it has with the coupling are averaged over about 0.1 eV, and the mesh of k-points doesn't resolve so few.", "With a gap as narrow as this crystal's, r²SCAN+rVV10 can put the wrong valley lowest, as it does in Ge.", "Through its 6 Te, Pb shares edges with 6 Pb and 6 Sn, and corners with 6 Sn. Through its 6 Te, Sn shares edges with 6 Pb and 6 Sn, and corners with 6 Pb.", "Another structure of this formula, one from the Materials Project in space group P4/mmm, lies 3 meV per atom above the crystal, which counts as a tie, and has nearly the same volume.", "No moments survive from a start with parallel spins.", "The band gap is direct, at the zone-boundary point k = (0, 0.5, 1). The conduction bands are as low at Γ, to within 0.01 eV. Here k is in the reciprocal axes of the conventional cell.", "With spin–orbit coupling any gap is at most 0.04 eV."]}, "run_times": {"relaxation_and_ground_state": ["r²SCAN+rVV10 single point, 3 runs (4 atoms): from 5 s (64 k-points, spin-polarised) to 6 s (256 k-points) on 4 vCPUs (Intel Xeon 6975P-C), summing to 16 s.", "r²SCAN+rVV10 relaxation (4 atoms, 196 k-points, 4 steps): 6 s on 4 vCPUs (AMD EPYC).", "r²SCAN+rVV10 single point with band energies, 2 runs (4 atoms, 196 k-points): 5 s (bands at 16 k-points) and 8 s (bands at 98 k-points) on 4 vCPUs (Intel Xeon 6975P-C).", "r²SCAN+rVV10+SOC single point with band energies (4 atoms, 108 k-points, bands at 7 k-points): 6 s on 4 vCPUs (AMD EPYC 9R45).", "r²SCAN+rVV10+SOC single point with density of states (4 atoms, 1,323 k-points): 1.9 min on 4 vCPUs (AMD EPYC 9R45).", "Together these used 10 vCPU-minutes."]}}